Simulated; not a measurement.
{"reaction": "Se(vinyl)2 → Se(vinyl) + vinyl", "what": "Loss of vinyl from divinylselenium as a radical, in the gas", "ligands": {"vinyl": "vinyl"}, "about": "Each species is calculated as one uncharged molecule in vacuum, in its lowest form found, whatever its form in a real solid, liquid or vapour. Molecules are chosen to fill series, and some have never been made.", "series": ["Loss of vinyl from M(vinyl)2 as a radical, in the gas", "Loss of X from SeX2 as a radical, in the gas", "Loss of vinyl from Se(vinyl)Z as a radical, in the gas"], "method": {"program": "The DFT code, in Gaussian basis sets, with all electrons and scalar relativity (X2C).", "structures": "Shapes, conformers and spins were searched with the learned potential OrbMol-v2. The lowest few of each spin were then relaxed in PBE0-D3(BJ), which also gave the harmonic vibrations. That used x2c-TZVPPall on C and H, and the energies' basis on other atoms.", "energies": "Single points on those structures, each with a search for lower electronic states, in x2c-TZVPPall (quadruple zeta from K on) with added diffuse functions, and with no counterpoise correction. Open shells are unrestricted, and so is a singlet where that lowers it. Each species has the spin that is lowest in ωB97M-V, which is the main method. ωB97M(2) is a double hybrid.", "CCSD(T)": "On restricted Hartree–Fock orbitals, in x2c-TZVPPall, plus MP2's change on going to x2c-QZVPPall with added diffuse functions. Hf to Hg instead have cc-pwCVTZ-PP and cc-pwCVQZ-PP, with core potentials. The valence is correlated, with any shells just under it, and the rest is frozen. It isn't extrapolated to a complete basis.", "thermal_terms": "An ideal gas at 1 bar, of rigid rotors with PBE0-D3(BJ)'s unscaled harmonic vibrations. The entropy of modes under about 100 cm⁻¹ is damped by Grimme's formula. Only one conformer counts, so entropies and free energies of floppy molecules are rough. All the methods share these terms, and the spin–orbit shift.", "charges_and_bond_orders": "Intrinsic charges and spin populations come from the DFT code's own form of intrinsic atomic orbitals, and bond orders are Wiberg–Mayer indices in similar orbitals.", "spin_orbit_coupling": "Only degenerate radicals' first-order lowering is counted, from their PBE0 orbitals, or for a free atom from the DFT code's built-in PBE atom."}, "check_against_measurements": "This reaction counts as unchecked, as the check had too few cases like it. On 36 measured main-group bond enthalpies (nearly all to H, halogens or alkyls, and none of them to Ga or In), ωB97M-V is off by a mean of 10 kJ/mol (3.1%), and passes the marks that were set beforehand.", "check_of_the_search": "Of 139 random reactions that were searched again, with 2.5 times the effort and other random starts, 0 of 263 species and 2 of 32 saddles came out over 4 kJ/mol lower. The largest fall in a barrier was 41 kJ/mol (13%). The reaction enthalpies moved by a mean of 0.1 kJ/mol (0.04%). That leaves out 1 whose repeat hadn't ended.", "products_less_reactants": {"enthalpy_at_298_K_kJ_per_mol": {"ωB97M-V": 297.0, "PBE0-D3(BJ)": 297.6, "r²SCAN-D4": 282.2, "ωB97M(2)": 307.0, "CCSD(T)": 301.1}, "agreement": "The 5 values agree on its sign. They span 25 kJ/mol, or 8% of ωB97M-V's.", "its_parts_kJ_per_mol": {"ωB97M-V electronic energy": 311.9, "spin–orbit shift": 0.0, "PBE0-D3(BJ) zero-point energy": -18.3, "heating to 298 K": 3.5}, "PBE0-D3(BJ)_entropy_at_298_K_J_per_mol_K": 172, "ωB97M-V_Gibbs_energy_at_1_bar_kJ_per_mol": {"298 K": 246, "500 K": 210, "700 K": 175}, "D3(BJ)_dispersion's_part_of_PBE0's_value_kJ_per_mol": 9.3}, "the_broken_bond_in_PBE0-D3(BJ)": {"ligand": "vinyl", "distances_Å": {"Se–C": 1.889}, "bond_order": 1.04, "relaxed_force_constant_N_per_m": 296, "ligand's_intrinsic_charge_e": -0.12, "ligand's_Bader_charge_e": -0.15, "electronic_energy_to_part_the_unrelaxed_fragments_kJ_per_mol": 328, "their_relaxation_afterwards_kJ_per_mol": {"the rest": -5, "the ligand": -12}}, "ceilings_on_the_rate": {"method": "A rough ceiling, as no path was searched: the equilibrium constant, times the rate at which the two products would rejoin if every collision of hard spheres 5 Å across did so, and at most kT/h. A barrier to rejoining, a change of spin or the need to line up makes the real rate lower, perhaps by powers of ten. It's the forward rate alone, in the high-pressure limit, so a small molecule at a reactor's pressure can be far slower, and a surface far faster. The rates aren't checked against measurements, and an error of 10 kJ/mol changes one 8-fold at 300 °C. The methods share their entropies, whose error can be tenfold too, and isn't in the spread.", "200 °C": {"log10_of_the_rate_per_s": {"ωB97M-V": -13.8, "PBE0-D3(BJ)": -13.8, "r²SCAN-D4": -12.2, "ωB97M(2)": -14.9, "CCSD(T)": -14.2}, "spread_across_methods_in_powers_of_ten": 2.7, "in_ωB97M-V": {"set_by": "the products' parting", "ΔH_kJ_per_mol": 296, "log10_of_the_prefactor_of_exp(−ΔH/RT)_per_s": 18.9}}, "300 °C": {"log10_of_the_rate_per_s": {"ωB97M-V": -8.1, "PBE0-D3(BJ)": -8.1, "r²SCAN-D4": -6.7, "ωB97M(2)": -9.0, "CCSD(T)": -8.5}, "spread_across_methods_in_powers_of_ten": 2.3, "in_ωB97M-V": {"set_by": "the products' parting", "ΔH_kJ_per_mol": 296, "log10_of_the_prefactor_of_exp(−ΔH/RT)_per_s": 18.9}}, "400 °C": {"log10_of_the_rate_per_s": {"ωB97M-V": -4.1, "PBE0-D3(BJ)": -4.1, "r²SCAN-D4": -2.9, "ωB97M(2)": -4.9, "CCSD(T)": -4.4}, "spread_across_methods_in_powers_of_ten": 1.9, "in_ωB97M-V": {"set_by": "the products' parting", "ΔH_kJ_per_mol": 295, "log10_of_the_prefactor_of_exp(−ΔH/RT)_per_s": 18.8}}}, "species": [{"species": "Se(vinyl)2", "name": "divinylselenium", "formula": "C4H6Se", "spin": "singlet", "starts_relaxed": {"by the learned potential": 32, "by DFT, until clearly higher": 2}, "in_PBE0-D3(BJ)": {"bonds_to_the_centre": [{"ligand": "vinyl", "count": 2, "distances_Å": {"Se–C": 1.889}, "bond_order": 1.04, "relaxed_force_constant_N_per_m": 296, "ligand's_intrinsic_charge_e": -0.12}], "angles_degrees": {"C–Se–C": [99]}, "centre's_charge_e": {"intrinsic": 0.27, "Bader": 0.33}, "dipole_moment_D": 0.8, "highest_filled_level_eV": -6.12, "orbital_gap_eV": 5.58, "zero_point_energy_kJ_per_mol": 223.2, "entropy_at_298_K_J_per_mol_K": 344, "strongest_harmonic_infrared_bands_[cm⁻¹,km/mol]": [[918, 39], [949, 34], [989, 25], [1657, 38], [1666, 40]], "atoms_Å": "Se 0.000 0.000 0.000; C 2.679 -0.846 0.402; C 1.843 0.181 0.374; H 3.745 -0.683 0.516; H 2.339 -1.870 0.304; H 2.181 1.206 0.486; C -0.038 1.844 2.225; C -0.676 1.289 1.204; H -0.531 2.595 2.830; H 0.975 1.573 2.496; H -1.699 1.558 0.964"}}, {"species": "Se(vinyl)", "name": "vinylselenium", "formula": "C2H3Se", "spin": "doublet", "⟨S²⟩_in_ωB97M-V": 0.771, "starts_relaxed": {"by the learned potential": 24, "by DFT, until clearly higher": 3}, "in_PBE0-D3(BJ)": {"bonds_to_the_centre": [{"ligand": "vinyl", "count": 1, "distances_Å": {"Se–C": 1.851}, "bond_order": 1.22, "relaxed_force_constant_N_per_m": 314, "ligand's_intrinsic_charge_e": -0.04}], "centre's_charge_e": {"intrinsic": 0.03, "Bader": 0.11}, "centre's_intrinsic_spin_population": 0.83, "dipole_moment_D": 1.92, "highest_filled_level_eV": -6.37, "orbital_gap_eV": 2.51, "zero_point_energy_kJ_per_mol": 108.6, "entropy_at_298_K_J_per_mol_K": 282, "strongest_harmonic_infrared_bands_[cm⁻¹,km/mol]": [[967, 39], [979, 13], [1291, 7], [1370, 17], [3173, 12]], "atoms_Å": "Se 0.000 0.000 0.000; C 2.283 -1.626 -0.231; C 1.743 -0.529 0.327; H 3.308 -1.913 -0.022; H 1.707 -2.252 -0.903; H 2.334 0.086 0.998"}}, {"species": "vinyl", "name": "vinyl radical", "formula": "C2H3", "smiles": "[CH]=C", "spin": "doublet", "⟨S²⟩_in_ωB97M-V": 0.762}], "run_times": ["search over shapes, conformers and spins, with the learned potential OrbMol-v2, 3 runs (5 to 11 atoms): 14 to 81 s each on 4 vCPUs (AMD EPYC).", "PBE0-D3(BJ) relaxations and vibrations, in the DFT code, 3 runs (5 to 11 atoms): 19 to 173 s each on 4 vCPUs (AMD EPYC).", "single points in four functionals, with PBE0's charges and bond orders, in the DFT code, 3 runs (5 to 11 atoms): 16 to 90 s each on 4 vCPUs (AMD EPYC).", "CCSD(T) in a triple-zeta basis, and MP2 in a quadruple-zeta one, in the DFT code (11 atoms): 35 s on 16 vCPUs (AMD EPYC).", "CCSD(T) in a triple-zeta basis, and MP2 in a quadruple-zeta one, in the DFT code (6 atoms): 66 s on 8 vCPUs (AMD EPYC).", "CCSD(T) in a triple-zeta basis, and MP2 in a quadruple-zeta one, in the DFT code (5 atoms): 8 s on 4 vCPUs (AMD EPYC).", "PBE0-D3(BJ) single points of the two unrelaxed fragments, in the DFT code (6 atoms): 10 s on 4 vCPUs (AMD EPYC)."]}